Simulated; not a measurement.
{"formula": "BaGeN2", "space_group": "I-42d", "property": "refractive index and optical absorption", "method": {"name": "r²SCAN by independent particles, moved to HSE06's gap, without excitons, local fields, phonons or spin–orbit coupling", "program": "dft", "known_error": "In our tests on 54 crystals with direct gaps over 1.2 eV, it missed the refractive index measured below the gap by 3% on average, while Abbe numbers were about a quarter too high, and absorption near the edge was often only half the measured."}, "notes": ["The onsets share the error of HSE06's gap. In our tests on 150 semiconductors to which it gave 1 to 4 eV, HSE06 missed the measured gap by 0.3 eV on average, and was up to about 1 eV too narrow in ionic ones.", "The remaining notes are on the crystal's structure and ground state.", "The gap in r²SCAN is typically 20 to 30% too narrow, by our tests."], "caution": "The crystal's structure or ground state is in some doubt; see the notes after the results.", "structure": {"cell": {"a": 5.818, "c": 7.453}, "sites": [["Ba", "4a", 0, 0, 0], ["Ge", "4b", 0, 0, 0.5], ["N", "8d", 0.3721, 0.25, 0.125]], "relaxed_in": "r²SCAN", "starting_structure": "a calculated one from the Alexandria database"}, "values": {"refractive_index_at_long_wavelengths": 2.34, "electronic_permittivity": 5.45, "refractive_index_at_589_nm": 2.42, "refractive_index_at_589_nm_by_polarisation": {"across c": 2.46, "along c": 2.34}, "birefringence_at_long_wavelengths": 0.113, "birefringence_at_589_nm": 0.124, "abbe_number": 21, "onset_of_direct_absorption_at_1_per_μm_eV": 4.06, "onset_above_band_gap_eV": 0.38, "onset_of_direct_absorption_at_10_per_μm_eV": 4.33, "direct_absorption_at_589_nm_per_μm": 0, "efficiency_of_an_ideal_solar_cell_0.5_μm_thick_by_direct_absorption_percent": 0.0}, "ground_state": {"method": "r²SCAN", "program": "dft", "energy_above_hull_meV_per_atom": 60, "magnetic_order": "none"}, "notes_on_the_results": {"notes": ["Every transition is moved up by 0.76 eV, which makes the least direct gap 4.00 eV, as in HSE06. The band gap in HSE06 is 3.68 eV, and without phonons nothing is absorbed between the two.", "The transition across r²SCAN's least direct gap, at Γ, is weak: its Kane energy 2|p|²/m is 0.72 eV, as a mean over polarisations (1.1 across c and 0.00 along c). That is summed over the 2 transitions within about 0.03 eV of the lowest. The first transition at that point whose mean Kane energy is 1 eV or more lies 0.38 eV higher.", "Some polarisation reaches 1 per μm at 4.03 eV, and at 4.20 eV all of them do, a spread of 0.17 eV. By axis, it is first reached at 4.03 eV across c and 4.20 eV along c.", "Up to 11 eV, the mean ε₂, smoothed by 0.1 eV, has peaks of 8.1 at 6.4 eV and 7.3 at 8.1 eV.", "The remaining notes are on the crystal's structure and ground state.", "The crystal lies 60 meV per atom above another structure of this formula, one built by analogy with a form of BaSiN₂, in space group Cmce."]}, "run_times": {"this_property": ["HSE06 single point with band energies (8 atoms, 75 k-points, bands at 6 k-points): 12 s on 16 vCPUs (AMD EPYC).", "r²SCAN single point with independent-particle optics (8 atoms, 5×5×5 k-mesh, 71 bands, k·p interpolation between the k-points): 19 s on 4 vCPUs (AMD EPYC).", "r²SCAN single point with independent-particle optics (8 atoms, 5×5×5 k-mesh, 1 k-point for the optics, 24 empty bands): 8 s on 4 vCPUs (AMD EPYC).", "Together these used 5.0 vCPU-minutes."]}}